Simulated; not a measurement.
{"formula": "Cs2W3O9(TeO3)", "space_group": "P6_3", "property": "the electronic and static permittivities, Born charges and optical vibrations at Γ", "method": {"name": "the dielectric response, starting from the crystal as relaxed in PBE0", "program": "our DFT code", "run_in": "PBE0", "by_quantity": ["birefringence: PBE0, of the electrons alone, at long wavelengths; in size", "refractive index: PBE0, of the electrons alone, at long wavelengths"], "in_general": "Perturbation theory gives the electronic permittivity and, except in most magnets, the Born charges. Where it can't take the ground state's functional, another stands in. Harmonic vibrations give the ions' part. Against measurements, r²SCAN's electronic permittivity was typically 5% off (HSE06's 2%), at worst 31% high or 66% low, and the top frequency 3%. Across 120 crystals, r²SCAN's static permittivity was typically 4% off below 20, and 21% above. Our DFT code gives the electrons' response and force constants. A repeat uses VASP. Our own scripts take slopes where runs give only forces or Berry phases, impose symmetry and sum rules, find the modes, and apply Gonze and Lee's formulas.", "caveats": ["Our DFT code calculated the response to a field and the vibrations at Γ by perturbation theory in PBE0, for the relaxed crystal. The force constants come from a coarser k-mesh than usual, and are corrected by the change that r²SCAN shows between the two. The field's k-mesh was a little too coarse. So the response is corrected by two thirds of the change that r²SCAN shows from that mesh to a converged one, since HSE06's electronic permittivity changed by about that share in our tests.", "Those differ slightly, which adds to the error of any difference between the runs, and can by itself fail a check."]}, "values": {"electronic_permittivity": 3.74, "static_permittivity": 20.5, "refractive_index": 1.933, "birefringence": 0.143, "lowest_optical_vibration_at_Γ_in_cm⁻¹": 23, "highest_vibration_at_Γ_without_the_longitudinal_shift_in_cm⁻¹": 999, "highest_vibration_at_Γ_with_the_longitudinal_shift_in_cm⁻¹": 999}, "structure": {"cell": {"a": 7.325, "c": 12.768}, "sites": [["Cs", "2b", "1/3", "2/3", 0], ["Cs", "2b", "1/3", "2/3", 0.3678], ["W", "6c", 0.1463, 0.338, 0.6697], ["Te", "2a", 0, 0, 0.4388], ["O", "6c", 0.0902, 0.5483, 0.634], ["O", "6c", 0.1213, 0.2472, 0.1764], ["O", "6c", 0.1286, 0.8675, 0.5077], ["O", "6c", 0.1904, 0.3846, 0.8026]], "relaxed_in": "PBE0", "starting_structure": "a measured one from the Crystallography Open Database"}, "notes_on_the_results": {"notes": ["Our DFT code calculated the response to a field and the vibrations at Γ by perturbation theory in PBE0, for the relaxed crystal. The force constants come from a coarser k-mesh than usual, and are corrected by the change that r²SCAN shows between the two. The field's k-mesh was a little too coarse. So the response is corrected by two thirds of the change that r²SCAN shows from that mesh to a converged one, since HSE06's electronic permittivity changed by about that share in our tests. Uncorrected, its mean is 3.68.", "Electronic permittivity ε∞, with the ions held: 3.92 in the plane of a and b and 3.38 along c, with a mean of 3.74. Well below the gap and above the vibrations, the mean gives a refractive index of 1.933, and the birefringence is 0.143, with the lower index for a field along c.", "Born charges in e, as means over directions, with their range over an element's sites: Cs +1.41 to +1.48, W +7.35, Te +3.47, O −2.89 to −1.79.", "Static permittivity, with the ions free and the cell held: 25.8 in the plane of a and b and 9.87 along c, with a mean of 20.5. Of the 16.8 that the ions add to the mean, 3.00 comes from the vibration at 181 cm⁻¹ (kinetic energy 60% O and 36% W), 2.50 from that at 94 cm⁻¹ (46% W, 33% Te and 18% O) and 2.24 from that at 140 cm⁻¹ (50% W, 36% O and 14% Te). The lowest vibration that adds 0.1 or more is at 43 cm⁻¹ (85% Cs and 11% W), and adds 1.10. The polar vibrations' mean frequency, weighted by what each adds and taken over inverse squares, is 96 cm⁻¹.", "Optical vibrations at Γ, without the longitudinal shift, run from 23 to 999 cm⁻¹, and number 105. The lowest one's kinetic energy is 44% Cs, 36% W and 13% O, and the highest one's 98% O. With the field that a long polar wave brings, the highest frequency in any direction is 999 cm⁻¹."]}, "run_times": {"this_calculation": ["Our DFT code, PBE0 DFPT Γ-point phonons with their ground state (36 atoms, 18 k-points): 95 min on 32 vCPUs (Intel Xeon).", "Our DFT code, r²SCAN DFPT Γ-point phonons with their ground state, 2 runs (36 atoms): 1.8 min (18 k-points) and 4.6 min (32 k-points) on 16 vCPUs.", "Our DFT code, PBE0 single point (36 atoms, 2×2×2 k-mesh): 26 s on 16 vCPUs (Intel Xeon).", "Our DFT code, PBE0 DFPT permittivity and Born charges with their ground state (36 atoms, 2×2×2 k-mesh): 7.0 min on 32 vCPUs (AMD EPYC).", "Our DFT code, r²SCAN DFPT permittivity and Born charges with their ground state (36 atoms, 2×2×2 k-mesh): 2.0 min on 16 vCPUs (AMD EPYC).", "Our DFT code, r²SCAN DFPT permittivity and Born charges with their ground state (36 atoms, 32 k-points, 32-point k-mesh for the density and further k-points of its own for the field's response): 37 s on 16 vCPUs (AMD EPYC).", "Together these used 57 vCPU-hours."]}}